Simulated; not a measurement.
{"formula": "Ag2S", "space_group": "Cmcm", "property": "Seebeck coefficient against doping and temperature", "of": {"carriers": "electrons"}, "method": {"name": "Boltzmann equation at a constant relaxation time, on r²SCAN's bands with spin–orbit coupling", "program": "The DFT code and BoltzTraP2 26.3.1"}, "notes": ["BoltzTraP2 interpolated the bands from 514 k-points that symmetry leaves distinct, and misses further points near the edges by about 1 meV.", "Each mass is that of one parabolic band with as many electrons and the same conductivity or Seebeck coefficient.", "The values without an axis are for grains of all orientations side by side.", "While one sign of carrier conducts, the coefficient depends on how the relaxation time changes with energy, and not on its length. The second set of values has scattering in proportion to the density of states, which in doped crystals missed measurements by more, nearly always falling short, and sometimes had the wrong sign.", "Doping only moves the Fermi level in the static crystal's bands, which is crude at 10²¹ per cm³. Phonon drag and polarons are left out, and whether the crystal can be so doped or so heated isn't calculated.", "The remaining notes are on the crystal's structure and ground state.", "r²SCAN puts Cu's and Ag's filled d levels too high, so such a compound's gap is typically 0.6 to 1.1 eV too narrow, and can close."], "caution": "Some of these results are doubtful; see the notes after them.", "structure": {"cell": {"a": 4.759, "b": 6.964, "c": 7.379}, "sites": [["Ag", "4a", 0, 0, 0], ["Ag", "4c", 0, 0.3872, 0.25], ["S", "4c", 0, 0.7751, 0.25]], "relaxed_in": "r²SCAN", "starting_structure": "a measured one from the Crystallography Open Database"}, "values": {"net_doping_per_cm3": [1e+18, 1e+19, 1e+20, 1e+21], "seebeck_coefficient_microvolt_per_K": {"300 K": [-397, -205, -60, -40], "600 K": [-486, -291, -128, -75], "900 K": [-559, -364, -194, -106]}, "seebeck_coefficient_with_scattering_by_density_of_states_microvolt_per_K": {"300 K": [-355, -171, -29, -12], "600 K": [-436, -241, -65, -20], "900 K": [-484, -287, -103, -28]}, "seebeck_coefficient_by_axis_microvolt_per_K": {"a": {"300 K": [-398, -205, -52, -37], "600 K": [-477, -281, -112, -70], "900 K": [-541, -345, -173, -99]}, "b": {"300 K": [-387, -199, -78, -39], "600 K": [-503, -310, -161, -75], "900 K": [-592, -398, -227, -107]}, "c": {"300 K": [-404, -212, -63, -43], "600 K": [-493, -298, -133, -82], "900 K": [-570, -374, -204, -114]}}, "conductivity_over_relaxation_time_1e18_per_ohm_m_s": {"300 K": [0.088, 0.86, 7.4, 63], "600 K": [0.08, 0.79, 7.2, 62], "900 K": [0.074, 0.74, 6.9, 61]}, "conductivity_over_relaxation_time_by_axis_1e18_per_ohm_m_s": {"a": {"300 K": [0.16, 1.6, 13, 78], "600 K": [0.14, 1.4, 12, 77], "900 K": [0.12, 1.2, 11, 76]}, "b": {"300 K": [0.051, 0.48, 4.3, 59], "600 K": [0.047, 0.46, 4.8, 58], "900 K": [0.049, 0.49, 5.2, 57]}, "c": {"300 K": [0.056, 0.56, 5.2, 52], "600 K": [0.054, 0.54, 5.1, 51], "900 K": [0.052, 0.52, 5.0, 50]}}, "undoped_seebeck_coefficient_microvolt_per_K": {"900 K": -332}, "undoped_seebeck_coefficient_with_scattering_by_density_of_states_microvolt_per_K": {"900 K": -798}, "undoped_seebeck_coefficient_by_axis_microvolt_per_K": {"a": {"900 K": -593}, "b": {"900 K": 188}, "c": {"900 K": -648}}, "undoped_conductivity_over_relaxation_time_1e18_per_ohm_m_s": {"900 K": 0.0016}, "undoped_conductivity_over_relaxation_time_by_axis_1e18_per_ohm_m_s": {"a": {"900 K": 0.0021}, "b": {"900 K": 0.0016}, "c": {"900 K": 0.00089}}, "undoped_carriers_of_each_sign_per_cm3": {"900 K": 1.5e+16}, "fermi_level_above_the_conduction_band_bottom_eV": {"300 K": [-0.06, 0.01, 0.15, 0.48], "600 K": [-0.17, -0.04, 0.13, 0.47], "900 K": [-0.3, -0.12, 0.1, 0.45]}, "conductivity_mass_in_electron_masses": {"300 K": [0.32, 0.33, 0.38, 0.45], "600 K": [0.35, 0.36, 0.39, 0.45], "900 K": [0.38, 0.38, 0.41, 0.46]}, "seebeck_mass_in_electron_masses": {"300 K": [0.47, 0.47, 0.44, 1.3], "600 K": [0.47, 0.47, 0.53, 1.3], "900 K": [0.56, 0.56, 0.65, 1.3]}, "highest_power_factor_over_relaxation_time_1e10_W_per_m_K2_s": {"300 K": 9.9, "600 K": 35, "900 K": 68}, "doping_at_that_power_factor_per_cm3": {"300 K": 1e+21, "600 K": 1e+21, "900 K": 1e+21}, "seebeck_coefficient_at_that_power_factor_microvolt_per_K": {"300 K": -40, "600 K": -75, "900 K": -106}, "with_a_coefficient_of_at_least_100_microvolt_per_K": {"highest_power_factor_over_relaxation_time_1e10_W_per_m_K2_s": {"300 K": 3.9, "600 K": 17}, "doping_at_that_power_factor_per_cm3": {"300 K": 2e+19, "600 K": 3e+20}, "seebeck_coefficient_at_that_power_factor_microvolt_per_K": {"300 K": -155, "600 K": -100}}, "gap_of_these_bands_eV": 1.48}, "ground_state": {"method": "r²SCAN", "program": "dft", "energy_above_hull_meV_per_atom": 0, "magnetic_order": "none"}, "notes_on_the_results": {"notes": ["The bands have a gap of 1.48 eV, against a gap of 1.50 eV without spin–orbit coupling.", "Within 0.3 eV of their bottom, the conduction bands have minima at a point near k = (0, 0.08, 0) (2 valleys), at Γ (one valley, 0.20 eV higher) and at the zone-boundary point k = (0, 1, 0) (one valley, 0.29 eV higher). Here k is in the reciprocal axes of the conventional cell. Valleys with a barrier of under 15 meV between them count as one.", "The undoped values hang on the gap, and the coefficient above all on the assumption that electrons and holes have the same relaxation time. At 900 K they hold only for a perfect crystal, since a real one's defects can outnumber so few carriers. At 900 K the coefficient can be tens of μV/K off, since the sums count no state over 18 kT from the Fermi level. At 300 and 600 K the gap is too wide for the sums to give them.", "The highest power factor is sought among the dopings of 10¹⁷ to 10²¹ per cm³ that give the coefficient the carriers' own sign, and leave the Fermi level within 0.5 eV of the gap. At 300, 600 and 900 K it is still rising at one of those limits. At 300 and 600 K its coefficient is under 100 μV/K in size, so the carriers' own conduction of heat would leave a poor thermoelectric.", "The remaining notes are on the crystal's structure and ground state.", "Its volume ends 8% larger than in the measured structure from which it began, which is beyond the usual error.", "The crystal's relaxation began in space group P2_1/c with 12 atoms in the primitive cell, and ended within 0.03 Å of the higher symmetry of space group Cmcm.", "Only estimates put some other structures of this formula higher, so one may still be lower. They rest partly on a stored DFT result in the DFT code's r²SCAN+rVV10, shifted by a fit to the scale of the DFT code's r²SCAN, and partly on a structure that a learned potential relaxed, and DFT didn't."], "on_the_method": {"known_error": "In our only tests with gaps over 1 eV in r²SCAN, on three oxides and TiCoSb, whose gaps reach 2.2 eV, it fell short of all 14 measured coefficients, typically by a third."}}, "run_times": {"this_property": ["r²SCAN+SOC single point with band energies, 3 runs (6 atoms, 96 k-points): from 17 s (bands at 75 k-points) to 32 s (bands at 220 k-points) on 16 vCPUs (AMD EPYC), summing to 80 s.", "BoltzTraP2, band interpolation and Boltzmann transport (6 atoms, 6 bands, 514 irreducible k-points): 10 s on 4 vCPUs (AMD EPYC).", "BoltzTraP2, band interpolation and search for valleys (6 atoms, 6 bands, 514 irreducible k-points): 7 s on 4 vCPUs (AMD EPYC).", "Together these used 22 vCPU-minutes."]}}